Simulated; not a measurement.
{"formula": "Cu4ZnFeGe2S8", "space_group": "Amm2", "property": "infrared spectrum", "method": {"name": "r²SCAN, from the harmonic vibrations at Γ and the Born charges, with those charges from Berry phases, and with the electronic permittivity in HSE06", "program": "dft", "known_error": "In our tests of r²SCAN on 200 measured infrared and Raman lines of 41 crystals, half of the frequencies were within 1.6% and nine in ten within 7%, soft ones worst, but no intensity was compared with a measurement; none of those tests was on a magnet."}, "notes": ["In our tests HSE06's electronic permittivity was 5% below the measured one in MnO, and 7 to 25% below PBEsol+U's in four oxides.", "By symmetry, the optical modes are 7A2, seen in Raman spectra alone; and 14A1 + 12B1 + 12B2, seen in both Raman and infrared spectra.", "Only a few kinds of bond are examined in naming a mode's motion, so it may also stretch others.", "The magnetic order has less symmetry than the atoms, and the modes are averaged over its domains, so any splitting that it causes is left out.", "The lines are at their harmonic, transverse frequencies. Stability away from Γ wasn't calculated. Intensities are areas, averaged over directions and for a mole of the formula as it's written. A relative one has the largest as 100, and is null where symmetry forbids the line. Brackets give the direction of the field that is absorbed. Only the main shares of the kinetic energy are given.", "The remaining notes are on the crystal's structure and ground state.", "r²SCAN can choose the wrong magnetic order, or give one to a crystal that really has none."], "caution": "Some of these results are doubtful; see the notes after them.", "structure": {"cell": {"a": 7.487, "b": 7.488, "c": 10.534}, "sites": [["Cu", "8f", 0.2512, 0.2492, 0], ["Zn", "2a", 0, 0, 0.2499], ["Fe", "2b", 0.5, 0, 0.7504], ["Ge", "2a", 0, 0, 0.7513], ["Ge", "2b", 0.5, 0, 0.2488], ["S", "4c", 0.2459, 0, 0.8761], ["S", "4c", 0.258, 0, 0.3769], ["S", "4d", 0, 0.2422, 0.6224], ["S", "4e", 0.5, 0.2457, 0.1248]], "relaxed_in": "r²SCAN", "starting_structure": "a calculated one from the Materials Project"}, "values": {"infrared_active_lines": 38, "strongest_line_cm-1": 355, "its_intensity_km_per_mol": 387, "total_intensity_km_per_mol": 2929, "highest_polar_longitudinal_frequency_cm-1": 383, "lines": [{"frequency_cm-1": 64, "symmetry": "A2", "relative_intensity": null, "raman_active": true, "kinetic_energy": "Cu 78%, S 22%"}, {"frequency_cm-1": 71, "symmetry": "A2", "relative_intensity": null, "raman_active": true, "kinetic_energy": "Cu 81%, S 19%"}, {"frequency_cm-1": 72, "symmetry": "B1 (∥ a)", "relative_intensity": 0, "raman_active": true, "kinetic_energy": "Ge 29%, S 27%, Zn 26%"}, {"frequency_cm-1": 73, "symmetry": "A1 (∥ c)", "relative_intensity": 0, "raman_active": true, "kinetic_energy": "Cu 32%, S 26%, Zn 17%"}, {"frequency_cm-1": 75, "symmetry": "B2 (∥ b)", "relative_intensity": 0, "raman_active": true, "kinetic_energy": "Cu 60%, S 21%, Ge 15%"}, {"frequency_cm-1": 82, "symmetry": "B2 (∥ b)", "relative_intensity": 0, "raman_active": true, "kinetic_energy": "Zn 39%, S 23%, Ge 22%"}, {"frequency_cm-1": 87, "symmetry": "B1 (∥ a)", "relative_intensity": 0, "raman_active": true, "kinetic_energy": "Cu 45%, S 18%"}, {"frequency_cm-1": 89, "symmetry": "B2 (∥ b)", "relative_intensity": 0, "raman_active": true, "kinetic_energy": "Cu 47%, Fe 24%, S 20%"}, {"frequency_cm-1": 93, "symmetry": "A2", "relative_intensity": null, "raman_active": true, "kinetic_energy": "Cu 90%"}, {"frequency_cm-1": 104, "symmetry": "B1 (∥ a)", "relative_intensity": 0, "raman_active": true, "kinetic_energy": "Cu 84%"}, {"frequency_cm-1": 105, "symmetry": "A1 (∥ c)", "relative_intensity": 0, "raman_active": true, "kinetic_energy": "Cu 50%, Ge 18%"}, {"frequency_cm-1": 113, "symmetry": "B2 (∥ b)", "relative_intensity": 0, "raman_active": true, "kinetic_energy": "Cu 74%"}, {"frequency_cm-1": 113, "symmetry": "B1 (∥ a)", "relative_intensity": 0, "raman_active": true, "kinetic_energy": "Cu 74%"}, {"frequency_cm-1": 115, "symmetry": "A1 (∥ c)", "relative_intensity": 0, "raman_active": true, "kinetic_energy": "Ge 27%, Zn 26%, Fe 26%"}, {"frequency_cm-1": 155, "symmetry": "A1 (∥ c)", "relative_intensity": 0, "raman_active": true, "kinetic_energy": "Cu 61%, Fe 20%"}, {"frequency_cm-1": 164, "symmetry": "A1 (∥ c)", "relative_intensity": 0, "raman_active": true, "kinetic_energy": "Cu 48%, Ge 37%"}, {"frequency_cm-1": 170, "symmetry": "A1 (∥ c)", "relative_intensity": 2, "raman_active": true, "kinetic_energy": "Cu 65%, Ge 18%", "motion": "stretches Cu–S"}, {"frequency_cm-1": 174, "symmetry": "B1 (∥ a)", "relative_intensity": 5, "raman_active": true, "kinetic_energy": "Zn 34%, Ge 33%, S 17%"}, {"frequency_cm-1": 178, "symmetry": "B2 (∥ b)", "relative_intensity": 5, "raman_active": true, "kinetic_energy": "Zn 31%, Ge 29%, Cu 27%"}, {"frequency_cm-1": 188, "symmetry": "B1 (∥ a)", "relative_intensity": 0, "raman_active": true, "kinetic_energy": "Fe 34%, Ge 29%, Cu 18%"}, {"frequency_cm-1": 191, "symmetry": "B2 (∥ b)", "relative_intensity": 0, "raman_active": true, "kinetic_energy": "Fe 30%, Ge 28%, Cu 24%"}, {"frequency_cm-1": 258, "symmetry": "A2", "relative_intensity": null, "raman_active": true, "kinetic_energy": "S 78%, Cu 22%", "motion": "stretches Cu–S"}, {"frequency_cm-1": 260, "symmetry": "B1 (∥ a)", "relative_intensity": 88, "raman_active": true, "kinetic_energy": "S 74%, Cu 19%", "motion": "stretches Cu–S"}, {"frequency_cm-1": 260, "symmetry": "B2 (∥ b)", "relative_intensity": 95, "raman_active": true, "kinetic_energy": "S 74%, Cu 18%", "motion": "stretches Cu–S"}, {"frequency_cm-1": 270, "symmetry": "A2", "relative_intensity": null, "raman_active": true, "kinetic_energy": "S 81%, Cu 19%", "motion": "stretches Cu–S"}, {"frequency_cm-1": 281, "symmetry": "B2 (∥ b)", "relative_intensity": 11, "raman_active": true, "kinetic_energy": "S 77%", "motion": "stretches Cu–S"}, {"frequency_cm-1": 285, "symmetry": "B1 (∥ a)", "relative_intensity": 17, "raman_active": true, "kinetic_energy": "S 83%"}, {"frequency_cm-1": 289, "symmetry": "A1 (∥ c)", "relative_intensity": 2, "raman_active": true, "kinetic_energy": "S 96%"}, {"frequency_cm-1": 294, "symmetry": "A2", "relative_intensity": null, "raman_active": true, "kinetic_energy": "S 100%", "motion": "stretches Cu–S"}, {"frequency_cm-1": 302, "symmetry": "A1 (∥ c)", "relative_intensity": 16, "raman_active": true, "kinetic_energy": "S 91%"}, {"frequency_cm-1": 303, "symmetry": "B2 (∥ b)", "relative_intensity": 37, "raman_active": true, "kinetic_energy": "S 74%, Fe 22%"}, {"frequency_cm-1": 304, "symmetry": "B1 (∥ a)", "relative_intensity": 31, "raman_active": true, "kinetic_energy": "S 76%, Fe 21%"}, {"frequency_cm-1": 308, "symmetry": "A1 (∥ c)", "relative_intensity": 19, "raman_active": true, "kinetic_energy": "S 82%"}, {"frequency_cm-1": 314, "symmetry": "B1 (∥ a)", "relative_intensity": 2, "raman_active": true, "kinetic_energy": "S 90%", "motion": "stretches Cu–S"}, {"frequency_cm-1": 321, "symmetry": "A1 (∥ c)", "relative_intensity": 48, "raman_active": true, "kinetic_energy": "S 69%, Fe 26%"}, {"frequency_cm-1": 322, "symmetry": "B2 (∥ b)", "relative_intensity": 2, "raman_active": true, "kinetic_energy": "S 91%", "motion": "stretches Cu–S"}, {"frequency_cm-1": 322, "symmetry": "A2", "relative_intensity": null, "raman_active": true, "kinetic_energy": "S 90%", "motion": "stretches Cu–S"}, {"frequency_cm-1": 331, "symmetry": "A1 (∥ c)", "relative_intensity": 0, "raman_active": true, "kinetic_energy": "S 100%", "motion": "stretches Ge–S and Cu–S"}, {"frequency_cm-1": 336, "symmetry": "A1 (∥ c)", "relative_intensity": 13, "raman_active": true, "kinetic_energy": "S 95%"}, {"frequency_cm-1": 348, "symmetry": "B2 (∥ b)", "relative_intensity": 59, "raman_active": true, "kinetic_energy": "S 73%, Ge 27%", "motion": "stretches Ge–S"}, {"frequency_cm-1": 354, "symmetry": "B1 (∥ a)", "relative_intensity": 29, "raman_active": true, "kinetic_energy": "S 70%, Ge 30%", "motion": "stretches Ge–S"}, {"frequency_cm-1": 355, "symmetry": "B1 (∥ a)", "relative_intensity": 100, "raman_active": true, "kinetic_energy": "S 73%, Ge 27%", "motion": "stretches Ge–S"}, {"frequency_cm-1": 361, "symmetry": "B2 (∥ b)", "relative_intensity": 72, "raman_active": true, "kinetic_energy": "S 72%, Ge 28%", "motion": "stretches Ge–S"}, {"frequency_cm-1": 365, "symmetry": "A1 (∥ c)", "relative_intensity": 94, "raman_active": true, "kinetic_energy": "S 73%, Ge 27%", "motion": "stretches Ge–S"}, {"frequency_cm-1": 378, "symmetry": "A1 (∥ c)", "relative_intensity": 6, "raman_active": true, "kinetic_energy": "S 73%, Ge 26%", "motion": "stretches Ge–S"}]}, "ground_state": {"method": "r²SCAN", "program": "dft", "energy_above_hull_meV_per_atom": 2, "magnetic_order": "antiferromagnetic"}, "notes_on_the_results": {"notes": ["The second strongest line, at 260 cm⁻¹, is 95% as strong as the strongest, so a small error could make them change places.", "The Born charges, as means over directions and each element's atoms, are 0.62 for Cu, 2.18 for Zn, 1.50 for Fe, 2.85 for Ge and −1.48 for S. A line's dipole needn't follow from the mean Born charges, since their principal values run from 1.64 to 2.45 for Zn and from −2.41 to −0.60 for S.", "The remaining notes are on the crystal's structure and ground state.", "Without a U, the gap in r²SCAN of a compound with moments on an open d shell can be several times too narrow."]}, "run_times": {"this_property": ["r²SCAN finite-difference Γ-point phonons with their ground state (32 atoms, 45 k-points, spin-polarised): 87 min on 16 vCPUs (Intel Xeon).", "r²SCAN single point with Berry-phase polarisation, 57 runs (32 atoms, 96 k-points, spin-polarised): 89 s to 7.3 min each on 16 vCPUs, summing to 3.3 h.", "HSE06 single point (32 atoms, 18 k-points, spin-polarised): 3.8 min on 16 vCPUs (Intel Xeon).", "HSE06 DFPT permittivity and Born charges with their ground state (32 atoms, 18 k-points, further k-points of its own for the field's response, spin-polarised): 2.7 h on 32 vCPUs (Intel Xeon).", "Together these used 161 vCPU-hours."]}}